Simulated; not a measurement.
{"material": "amorphous Mg₀.₆B₀.₄O₁.₂ on Si", "family": "amorphous insulators on silicon, germanium and other cubic channels", "design": {"channel": "Si", "host": "Mg", "guest": "B", "share": 0.4, "nitrogen": 0}, "what": "one periodic stack of amorphous Mg₀.₆B₀.₄O₁.₂ and Si(001), with two interfaces", "formula": "Mg39B26O94Si88", "method": "A stack is periodic, with two abrupt interfaces on Si(001), and has no native oxide, interlayer, hydrogen or fixed charge. The insulator has just enough extra anions to take the electrons of the faces' cut bonds. The insulator was melted and quenched between the faces by the learned potential PET-MAD, with every mass set to 25 u, under restraints that keep the channel whole, its back bonds free of anions, the anions apart and the film unpolarised. Then r²SCAN relaxed it for up to about eight steps at one k-point, with the channel's inner planes held, and lined up the two sides by the potentials at their atoms. The insulator's edges are medians over 6 cells of the glass alone, which PET-MAD quenched and r²SCAN relaxed. They are from PBE0 with 1/ε∞ of exact exchange, in one snapshot of PET-MAD's zero-point and 300 K vibrations. The channel's edges are HSE06's at r²SCAN's lattice, with the valence edge raised as spin–orbit coupling raises r²SCAN's. The code is our DFT code, but for the channel's lattice and spin–orbit shift and the glass's ε∞, which are VASP's.", "check_against_measurements": {"summary": "This method failed its check, against internal photoemission from one group on 12 channels and photoemission from seven groups on silicon. Between channels, a change in the insulator's conduction edge over the channel's valence edge was 0.68 eV off (root mean square), where 0.5 was allowed and predicting no change gives 0.70. A change of insulator was 0.69 eV off for electrons, against 0.64, and 0.87 for holes, against 0.92. Without silica, both were about twice as far off as predicting no change. Against internal photoemission, the conduction edges of insulators other than silica lay 0.5 eV too low on silicon, on average, and 0.5 eV too high on germanium. Barriers for holes were 0.7 eV too high on average, and Al₂O₃'s and HfO₂'s on silicon 0.9 to 2.3 eV too high. Nine of the alloy channels weren't compared, SiGe among them. The channel's gap, which the barrier for electrons subtracts, is unchecked, as are the density, the permittivity and the bonds.", "properties": {}}, "caveats": ["The potential feels no long-range field, and it sets where the ions near the interface end up, and so the interface's dipole. Melting eight pairs again in r²SCAN moved their mean barriers by up to 0.7 eV, and the standard errors leave that out.", "A stack has a gap if r²SCAN gives it over 0.3 eV at its one k-point. The others are averaged in, and the mean is unsound if they are the majority.", "By our own rule, a cell is partly crystallised if its cations' strongest Bragg peak is over half a perfect crystal's. Glassy ones have 0.15 to 0.4 of it, and some lie between.", "The hybrid's gaps of these glasses can miss those of real films by about 2 eV either way. Silica's is 9.9 eV against a measured 8.9 (Afanas'ev and Stesmans, 2000)."], "against_photoemission": "This very pair wasn't compared. In the check's MgO on Si, the insulator's conduction edge over the channel's valence edge is 0.80 eV below one group's measured value, and the barrier for holes is 0.31 eV above what follows from that group's gap of the insulator. This design may miss by another amount.", "this_stack": {"electron_barrier_ev": 1.806, "hole_barrier_ev": 4.577, "r2scan_gap_at_one_k_point_ev": 1.149}, "mean_of_all_stacks": {"electron_barrier_ev": 1.931, "hole_barrier_ev": 4.452, "percent_with_a_gap": 100.0}, "partly_crystallised": false, "strongest_bragg_peak_of_the_cations": 0.189, "mean_atom_of_the_channel_faces": {"bonds_to_insulator_anions": 2.0, "bonds_to_insulator_cations": 0.0, "bonds_along_the_face": 0.0, "share_with_under_four_bonds": 0.0}, "largest_force_left_ev_angstrom": 0.148, "quench_ps": 15.3, "structure_from_learned_potential": {"lattice_angstrom": [[10.88, 0.0, 0.0], [0.0, 10.88, 0.0], [0.0, 0.0, 31.175]], "sites_fractional": [["Si", 0.971, 0.9786, 0.4431], ["Si", 0.2629, 0.2607, 0.4342], ["Si", 0.0225, 0.5219, 0.4299], ["Si", 0.2342, 0.7176, 0.439], ["Si", 0.5297, 0.0227, 0.4435], ["Si", 0.7321, 0.234, 0.4352], ["Si", 0.4748, 0.4718, 0.4359], ["Si", 0.769, 0.7663, 0.4354], ["Si", 0.128, 0.3734, 0.3899], ["Si", 0.3783, 0.1156, 0.3961], ["Si", 0.1237, 0.8723, 0.3989], ["Si", 0.3727, 0.6193, 0.3924], ["Si", 0.6255, 0.376, 0.3929], ["Si", 0.8766, 0.1212, 0.3945], ["Si", 0.6257, 0.879, 0.3948], ["Si", 0.879, 0.6327, 0.3902], ["Si", 0.9978, 0.2476, 0.3495], ["Si", 0.2487, 0.9951, 0.3522], ["Si", 0.0053, 0.7566, 0.3488], ["Si", 0.2514, 0.4989, 0.3471], ["Si", 0.4984, 0.2469, 0.3501], ["Si", 0.7492, 0.001, 0.3494], ["Si", 0.5, 0.7511, 0.351], ["Si", 0.7515, 0.5016, 0.3496], ["Si", 0.125, 0.125, 0.3054], ["Si", 0.375, 0.375, 0.3054], ["Si", 0.125, 0.625, 0.3054], ["Si", 0.375, 0.875, 0.3054], ["Si", 0.625, 0.125, 0.3054], ["Si", 0.875, 0.375, 0.3054], ["Si", 0.625, 0.625, 0.3054], ["Si", 0.875, 0.875, 0.3054], ["Si", 0.0, 0.0, 0.2617], ["Si", 0.25, 0.25, 0.2617], ["Si", 0.0, 0.5, 0.2617], ["Si", 0.25, 0.75, 0.2617], ["Si", 0.5, 0.0, 0.2617], ["Si", 0.75, 0.25, 0.2617], ["Si", 0.5, 0.5, 0.2617], ["Si", 0.75, 0.75, 0.2617], ["Si", 0.125, 0.375, 0.2181], ["Si", 0.375, 0.125, 0.2181], ["Si", 0.125, 0.875, 0.2181], ["Si", 0.375, 0.625, 0.2181], ["Si", 0.625, 0.375, 0.2181], ["Si", 0.875, 0.125, 0.2181], ["Si", 0.625, 0.875, 0.2181], ["Si", 0.875, 0.625, 0.2181], ["Si", 0.0, 0.25, 0.1745], ["Si", 0.25, 0.0, 0.1745], ["Si", 0.0, 0.75, 0.1745], ["Si", 0.25, 0.5, 0.1745], ["Si", 0.5, 0.25, 0.1745], ["Si", 0.75, 0.0, 0.1745], ["Si", 0.5, 0.75, 0.1745], ["Si", 0.75, 0.5, 0.1745], ["Si", 0.125, 0.125, 0.1309], ["Si", 0.375, 0.375, 0.1309], ["Si", 0.125, 0.625, 0.1309], ["Si", 0.375, 0.875, 0.1309], ["Si", 0.625, 0.125, 0.1309], ["Si", 0.875, 0.375, 0.1309], ["Si", 0.625, 0.625, 0.1309], ["Si", 0.875, 0.875, 0.1309], ["Si", 0.0031, 0.9962, 0.0885], ["Si", 0.2458, 0.2543, 0.0869], ["Si", 0.9993, 0.5013, 0.0852], ["Si", 0.2513, 0.7494, 0.0852], ["Si", 0.4983, 0.0011, 0.086], ["Si", 0.7469, 0.2531, 0.0882], ["Si", 0.4936, 0.5069, 0.0878], ["Si", 0.7502, 0.7501, 0.0866], ["Si", 0.1237, 0.3785, 0.0401], ["Si", 0.3728, 0.1301, 0.0438], ["Si", 0.1264, 0.8742, 0.0421], ["Si", 0.3709, 0.624, 0.0391], ["Si", 0.6242, 0.3859, 0.0469], ["Si", 0.8709, 0.1198, 0.0486], ["Si", 0.6224, 0.8742, 0.0425], ["Si", 0.8755, 0.6272, 0.0412], ["Si", 0.0035, 0.2277, 0.0048], ["Si", 0.2236, 0.0297, 0.0011], ["Si", 0.9859, 0.7682, 0.9974], ["Si", 0.2721, 0.4744, 0.9926], ["Si", 0.4875, 0.2749, 0.005], ["Si", 0.7752, 0.9758, 0.0028], ["Si", 0.519, 0.7329, 0.998], ["Si", 0.7257, 0.5236, 0.9994], ["Mg", 0.7502, 0.2354, 0.8486], ["O", 0.2555, 0.6029, 0.854], ["O", 0.2228, 0.7961, 0.8877], ["O", 0.2496, 0.9613, 0.5508], ["B", 0.2376, 0.7748, 0.6704], ["O", 0.3771, 0.3581, 0.4452], ["O", 0.9394, 0.4408, 0.4636], ["O", 0.5659, 0.4654, 0.6246], ["B", 0.232, 0.0849, 0.559], ["Mg", 0.9741, 0.8635, 0.6281], ["O", 0.5782, 0.9261, 0.8287], ["O", 0.2656, 0.0056, 0.9493], ["O", 0.8675, 0.8705, 0.4531], ["O", 0.3301, 0.1623, 0.5624], ["O", 0.3396, 0.7801, 0.774], ["Mg", 0.9813, 0.2173, 0.9057], ["B", 0.3034, 0.7114, 0.868], ["B", 0.9911, 0.6518, 0.77], ["B", 0.4584, 0.1523, 0.5636], ["B", 0.6373, 0.9093, 0.7179], ["O", 0.5503, 0.7993, 0.5458], ["Mg", 0.6228, 0.9813, 0.5413], ["Mg", 0.4254, 0.7577, 0.7166], ["O", 0.9419, 0.3362, 0.5299], ["O", 0.9237, 0.2558, 0.9622], ["Mg", 0.691, 0.0302, 0.7917], ["B", 0.8902, 0.3611, 0.4918], ["O", 0.9867, 0.5381, 0.8854], ["Mg", 0.3824, 0.3496, 0.5137], ["O", 0.5983, 0.8196, 0.7457], ["O", 0.0978, 0.7143, 0.7772], ["B", 0.8278, 0.4454, 0.6988], ["O", 0.7237, 0.4859, 0.7204], ["O", 0.606, 0.263, 0.7102], ["Mg", 0.0386, 0.154, 0.6216], ["Mg", 0.1836, 0.8846, 0.7776], ["Mg", 0.3818, 0.8568, 0.5228], ["O", 0.4966, 0.4978, 0.4869], ["Mg", 0.5693, 0.6875, 0.9052], ["Mg", 0.7991, 0.1387, 0.6986], ["O", 0.7925, 0.187, 0.7888], ["O", 0.4571, 0.1184, 0.684], ["O", 0.28, 0.6608, 0.685], ["B", 0.5142, 0.4962, 0.7834], ["Mg", 0.2336, 0.2085, 0.7631], ["B", 0.4905, 0.2126, 0.7104], ["O", 0.8249, 0.1257, 0.8933], ["O", 0.0934, 0.3406, 0.8764], ["O", 0.9181, 0.7823, 0.8485], ["O", 0.2685, 0.5065, 0.6181], ["O", 0.2384, 0.4034, 0.5498], ["O", 0.8786, 0.8732, 0.9921], ["Mg", 0.7977, 0.5283, 0.8976], ["O", 0.0915, 0.9876, 0.8188], ["O", 0.78, 0.2978, 0.4823], ["B", 0.6362, 0.7539, 0.6589], ["Mg", 0.5702, 0.6468, 0.5047], ["Mg", 0.7077, 0.2606, 0.5438], ["O", 0.9677, 0.0693, 0.7163], ["O", 0.8739, 0.3341, 0.7118], ["O", 0.751, 0.7215, 0.8951], ["Mg", 0.7175, 0.3262, 0.7581], ["O", 0.3853, 0.3747, 0.9867], ["B", 0.1752, 0.8553, 0.5626], ["O", 0.6832, 0.0192, 0.7289], ["B", 0.6325, 0.4909, 0.5895], ["Mg", 0.4581, 0.2745, 0.8176], ["O", 0.5938, 0.6009, 0.567], ["O", 0.7054, 0.6978, 0.4742], ["Mg", 0.4986, 0.7807, 0.805], ["O", 0.8698, 0.5113, 0.663], ["O", 0.1398, 0.1153, 0.6688], ["O", 0.064, 0.2273, 0.7852], ["O", 0.2298, 0.5065, 0.9438], ["O", 0.5105, 0.0551, 0.5846], ["B", 0.8211, 0.1192, 0.6071], ["O", 0.4711, 0.0264, 0.8876], ["Mg", 0.2985, 0.0381, 0.6844], ["Mg", 0.9049, 0.408, 0.5897], ["O", 0.4766, 0.7841, 0.9513], ["B", 0.5967, 0.7259, 0.5777], ["O", 0.1148, 0.0842, 0.8995], ["O", 0.6218, 0.8839, 0.6743], ["O", 0.7699, 0.4557, 0.9563], ["O", 0.3196, 0.7617, 0.4774], ["O", 0.6079, 0.5218, 0.887], ["O", 0.1842, 0.0354, 0.7353], ["O", 0.8426, 0.9294, 0.7972], ["Mg", 0.2673, 0.3831, 0.8949], ["Mg", 0.0678, 0.9074, 0.8735], ["O", 0.6342, 0.1316, 0.4539], ["O", 0.9826, 0.5358, 0.7565], ["O", 0.649, 0.7708, 0.6129], ["O", 0.9163, 0.6917, 0.6239], ["Mg", 0.1459, 0.1603, 0.8383], ["O", 0.1133, 0.1291, 0.991], ["Mg", 0.7386, 0.2738, 0.9461], ["Mg", 0.4215, 0.5726, 0.6433], ["Mg", 0.0989, 0.6685, 0.6007], ["O", 0.1172, 0.1333, 0.5653], ["Mg", 0.2236, 0.4913, 0.6793], ["O", 0.4435, 0.3688, 0.877], ["O", 0.0711, 0.4876, 0.591], ["O", 0.7454, 0.0332, 0.9545], ["B", 0.5376, 0.0273, 0.8504], ["O", 0.2401, 0.7524, 0.5675], ["O", 0.5599, 0.6116, 0.7822], ["Mg", 0.578, 0.0404, 0.6433], ["O", 0.1255, 0.6137, 0.4525], ["O", 0.5807, 0.3931, 0.7933], ["Mg", 0.1244, 0.6284, 0.9112], ["O", 0.0521, 0.8639, 0.5688], ["O", 0.4046, 0.448, 0.6947], ["O", 0.8752, 0.7183, 0.7763], ["O", 0.0019, 0.0418, 0.4877], ["O", 0.8773, 0.3594, 0.8703], ["B", 0.3534, 0.3971, 0.7332], ["O", 0.0389, 0.7291, 0.9521], ["O", 0.6232, 0.6286, 0.9832], ["Mg", 0.9589, 0.0188, 0.547], ["O", 0.3035, 0.2018, 0.8193], ["O", 0.2242, 0.2359, 0.483], ["O", 0.4002, 0.2633, 0.7383], ["Mg", 0.7049, 0.6629, 0.7427], ["Mg", 0.583, 0.4284, 0.6843], ["B", 0.8783, 0.8164, 0.8064], ["O", 0.641, 0.3068, 0.8928], ["O", 0.1261, 0.7877, 0.6516], ["O", 0.3213, 0.8674, 0.6778], ["O", 0.2164, 0.3873, 0.7308], ["O", 0.7268, 0.4258, 0.5729], ["Mg", 0.9547, 0.0806, 0.7829], ["O", 0.8902, 0.2385, 0.6082], ["B", 0.9905, 0.4175, 0.8748], ["O", 0.4268, 0.7448, 0.8667], ["B", 0.0889, 0.0728, 0.7071], ["B", 0.8089, 0.0222, 0.9165], ["O", 0.5199, 0.244, 0.5428], ["O", 0.5654, 0.2188, 0.9657], ["O", 0.8657, 0.9151, 0.9024], ["B", 0.5638, 0.4063, 0.8856], ["O", 0.7331, 0.1178, 0.6404], ["O", 0.7704, 0.0914, 0.5601], ["Mg", 0.4764, 0.1986, 0.9099], ["Mg", 0.3776, 0.8883, 0.9127], ["B", 0.8476, 0.6392, 0.6544], ["O", 0.3858, 0.4753, 0.7725], ["O", 0.2893, 0.2085, 0.9193], ["Mg", 0.1143, 0.2849, 0.5271], ["B", 0.2216, 0.1069, 0.9225], ["O", 0.5783, 0.1391, 0.8328], ["O", 0.9184, 0.0224, 0.6125], ["Mg", 0.2565, 0.6212, 0.7894], ["O", 0.7586, 0.7027, 0.6779], ["Mg", 0.0272, 0.3674, 0.7513], ["B", 0.8362, 0.8021, 0.8833], ["O", 0.4986, 0.9772, 0.4922], ["O", 0.5389, 0.6774, 0.6734], ["B", 0.1962, 0.4626, 0.5849]]}, "structure_after_r2scan": {"lattice_angstrom": [[10.88, 0.0, 0.0], [0.0, 10.88, 0.0], [0.0, 0.0, 31.175]], "sites_fractional": [["Si", 0.9772, 0.9979, 0.4403], ["Si", 0.2697, 0.2594, 0.4318], ["Si", 0.0183, 0.5215, 0.4302], ["Si", 0.2249, 0.72, 0.4378], ["Si", 0.5328, 0.0216, 0.4409], ["Si", 0.7278, 0.2377, 0.4335], ["Si", 0.4717, 0.4721, 0.436], ["Si", 0.7842, 0.7782, 0.4367], ["Si", 0.1279, 0.374, 0.3911], ["Si", 0.3834, 0.1169, 0.3938], ["Si", 0.1235, 0.8791, 0.3983], ["Si", 0.3693, 0.6209, 0.3934], ["Si", 0.6209, 0.3792, 0.392], ["Si", 0.8747, 0.1298, 0.3928], ["Si", 0.6305, 0.8768, 0.3952], ["Si", 0.8799, 0.6356, 0.3904], ["Si", 0.0001, 0.2508, 0.3486], ["Si", 0.2499, 0.9967, 0.351], ["Si", 0.006, 0.7587, 0.3485], ["Si", 0.2511, 0.4994, 0.3474], ["Si", 0.5007, 0.2483, 0.3486], ["Si", 0.7498, 0.0014, 0.3491], ["Si", 0.5003, 0.7501, 0.3513], ["Si", 0.7517, 0.5037, 0.3496], ["Si", 0.125, 0.125, 0.3054], ["Si", 0.375, 0.375, 0.3054], ["Si", 0.125, 0.625, 0.3054], ["Si", 0.375, 0.875, 0.3054], ["Si", 0.625, 0.125, 0.3054], ["Si", 0.875, 0.375, 0.3054], ["Si", 0.625, 0.625, 0.3054], ["Si", 0.875, 0.875, 0.3054], ["Si", 0.0, 0.0, 0.2617], ["Si", 0.25, 0.25, 0.2617], ["Si", 0.0, 0.5, 0.2617], ["Si", 0.25, 0.75, 0.2617], ["Si", 0.5, 0.0, 0.2617], ["Si", 0.75, 0.25, 0.2617], ["Si", 0.5, 0.5, 0.2617], ["Si", 0.75, 0.75, 0.2617], ["Si", 0.125, 0.375, 0.2181], ["Si", 0.375, 0.125, 0.2181], ["Si", 0.125, 0.875, 0.2181], ["Si", 0.375, 0.625, 0.2181], ["Si", 0.625, 0.375, 0.2181], ["Si", 0.875, 0.125, 0.2181], ["Si", 0.625, 0.875, 0.2181], ["Si", 0.875, 0.625, 0.2181], ["Si", 0.0, 0.25, 0.1745], ["Si", 0.25, 0.0, 0.1745], ["Si", 0.0, 0.75, 0.1745], ["Si", 0.25, 0.5, 0.1745], ["Si", 0.5, 0.25, 0.1745], ["Si", 0.75, 0.0, 0.1745], ["Si", 0.5, 0.75, 0.1745], ["Si", 0.75, 0.5, 0.1745], ["Si", 0.125, 0.125, 0.1309], ["Si", 0.375, 0.375, 0.1309], ["Si", 0.125, 0.625, 0.1309], ["Si", 0.375, 0.875, 0.1309], ["Si", 0.625, 0.125, 0.1309], ["Si", 0.875, 0.375, 0.1309], ["Si", 0.625, 0.625, 0.1309], ["Si", 0.875, 0.875, 0.1309], ["Si", 0.0031, 0.9958, 0.0883], ["Si", 0.2462, 0.2526, 0.0869], ["Si", 0.9999, 0.5003, 0.0852], ["Si", 0.2519, 0.7484, 0.0857], ["Si", 0.4993, 0.9997, 0.0862], ["Si", 0.7482, 0.2516, 0.0883], ["Si", 0.4952, 0.5051, 0.0881], ["Si", 0.7509, 0.7498, 0.0863], ["Si", 0.1232, 0.3755, 0.0399], ["Si", 0.3728, 0.1272, 0.0439], ["Si", 0.1263, 0.8717, 0.0421], ["Si", 0.3712, 0.6215, 0.0398], ["Si", 0.6251, 0.383, 0.0471], ["Si", 0.8701, 0.1188, 0.0477], ["Si", 0.6229, 0.874, 0.0415], ["Si", 0.8758, 0.6256, 0.041], ["Si", 0.0047, 0.2242, 0.0041], ["Si", 0.2232, 0.027, 0.0017], ["Si", 0.9861, 0.7668, 0.9973], ["Si", 0.2744, 0.4706, 0.9943], ["Si", 0.4875, 0.2721, 0.0058], ["Si", 0.7768, 0.9743, 0.0016], ["Si", 0.5194, 0.7281, 0.999], ["Si", 0.7259, 0.5206, 0.0], ["Mg", 0.7552, 0.2249, 0.8492], ["O", 0.2544, 0.5899, 0.8543], ["O", 0.2232, 0.7838, 0.8878], ["O", 0.253, 0.9219, 0.5531], ["B", 0.2215, 0.7543, 0.664], ["O", 0.3732, 0.3609, 0.4506], ["O", 0.93, 0.4475, 0.4644], ["O", 0.5708, 0.4557, 0.6232], ["B", 0.2315, 0.0461, 0.5575], ["Mg", 0.9645, 0.8359, 0.6184], ["O", 0.571, 0.9143, 0.8276], ["O", 0.266, 0.9974, 0.9499], ["O", 0.8775, 0.8892, 0.4531], ["O", 0.329, 0.1276, 0.5569], ["O", 0.3347, 0.7592, 0.7736], ["Mg", 0.9865, 0.2097, 0.9048], ["B", 0.3031, 0.6981, 0.8683], ["B", 0.9823, 0.6322, 0.7703], ["B", 0.4578, 0.1252, 0.5616], ["B", 0.6358, 0.8948, 0.7185], ["O", 0.554, 0.783, 0.5436], ["Mg", 0.6277, 0.964, 0.5384], ["Mg", 0.4305, 0.7383, 0.7188], ["O", 0.9425, 0.3269, 0.5278], ["O", 0.9259, 0.251, 0.9608], ["Mg", 0.6884, 0.0182, 0.792], ["B", 0.8865, 0.3605, 0.4913], ["O", 0.9861, 0.532, 0.8868], ["Mg", 0.3535, 0.2993, 0.5166], ["O", 0.598, 0.8042, 0.7465], ["O", 0.0915, 0.6924, 0.7758], ["B", 0.8207, 0.4263, 0.6997], ["O", 0.716, 0.4677, 0.7207], ["O", 0.5944, 0.2475, 0.7061], ["Mg", 0.0387, 0.1208, 0.6183], ["Mg", 0.1772, 0.8636, 0.7767], ["Mg", 0.3927, 0.8497, 0.5182], ["O", 0.5183, 0.5083, 0.4828], ["Mg", 0.5692, 0.6748, 0.9079], ["Mg", 0.7997, 0.1233, 0.6954], ["O", 0.7887, 0.1752, 0.7888], ["O", 0.4496, 0.0928, 0.6824], ["O", 0.2413, 0.6267, 0.6602], ["B", 0.4991, 0.4786, 0.7804], ["Mg", 0.2311, 0.1889, 0.7599], ["B", 0.4798, 0.1946, 0.7064], ["O", 0.8383, 0.1106, 0.8893], ["O", 0.0974, 0.3375, 0.8777], ["O", 0.9131, 0.7673, 0.8477], ["O", 0.3028, 0.4334, 0.6095], ["O", 0.2025, 0.3548, 0.5468], ["O", 0.8806, 0.8729, 0.9906], ["Mg", 0.7987, 0.5202, 0.8982], ["O", 0.0886, 0.9676, 0.8185], ["O", 0.776, 0.2974, 0.4812], ["B", 0.6283, 0.7374, 0.6585], ["Mg", 0.6081, 0.6368, 0.504], ["Mg", 0.7015, 0.2463, 0.5413], ["O", 0.9646, 0.0547, 0.7155], ["O", 0.8644, 0.3131, 0.7114], ["O", 0.7486, 0.7122, 0.8956], ["Mg", 0.704, 0.3055, 0.7565], ["O", 0.3869, 0.3711, 0.9857], ["B", 0.1644, 0.8179, 0.5604], ["O", 0.6812, 0.0056, 0.7287], ["B", 0.6421, 0.477, 0.589], ["Mg", 0.4554, 0.2572, 0.8198], ["O", 0.6159, 0.5898, 0.5662], ["O", 0.7374, 0.7196, 0.4804], ["Mg", 0.4928, 0.7648, 0.8062], ["O", 0.8669, 0.4926, 0.6651], ["O", 0.1378, 0.0923, 0.6671], ["O", 0.0649, 0.2099, 0.7848], ["O", 0.2315, 0.5031, 0.9453], ["O", 0.5113, 0.0299, 0.5827], ["B", 0.8192, 0.0974, 0.6038], ["O", 0.4705, 0.0132, 0.8885], ["Mg", 0.2923, 0.0035, 0.6828], ["Mg", 0.9129, 0.3802, 0.5891], ["O", 0.4745, 0.776, 0.952], ["B", 0.5997, 0.7131, 0.5766], ["O", 0.119, 0.0738, 0.8983], ["O", 0.6177, 0.8667, 0.6754], ["O", 0.7707, 0.4518, 0.9569], ["O", 0.2986, 0.7684, 0.4781], ["O", 0.6081, 0.5104, 0.8869], ["O", 0.1794, 0.0125, 0.7339], ["O", 0.8383, 0.9157, 0.7969], ["Mg", 0.2693, 0.3765, 0.8986], ["Mg", 0.0672, 0.8954, 0.8753], ["O", 0.6332, 0.1327, 0.4525], ["O", 0.9683, 0.515, 0.7588], ["O", 0.6378, 0.7639, 0.6131], ["O", 0.9136, 0.6628, 0.6227], ["Mg", 0.1513, 0.1366, 0.8362], ["O", 0.114, 0.1261, 0.9891], ["Mg", 0.7393, 0.2704, 0.9489], ["Mg", 0.4131, 0.5539, 0.6376], ["Mg", 0.1046, 0.6293, 0.6113], ["O", 0.1175, 0.0949, 0.5627], ["Mg", 0.2145, 0.4434, 0.6663], ["O", 0.4455, 0.3543, 0.8777], ["O", 0.0884, 0.4407, 0.6079], ["O", 0.751, 0.0308, 0.9521], ["B", 0.5353, 0.0142, 0.8509], ["O", 0.2164, 0.712, 0.571], ["O", 0.546, 0.5943, 0.7781], ["Mg", 0.5764, 0.0202, 0.6419], ["O", 0.118, 0.6166, 0.4519], ["O", 0.5658, 0.3762, 0.7905], ["Mg", 0.1234, 0.6205, 0.9133], ["O", 0.0425, 0.8435, 0.5594], ["O", 0.3953, 0.4407, 0.6923], ["O", 0.8695, 0.7045, 0.7757], ["O", 0.003, 0.0678, 0.4858], ["O", 0.8808, 0.3518, 0.87], ["B", 0.3401, 0.3838, 0.7288], ["O", 0.038, 0.7286, 0.9515], ["O", 0.623, 0.6242, 0.9827], ["Mg", 0.9526, 0.9953, 0.5414], ["O", 0.3075, 0.174, 0.8148], ["O", 0.2287, 0.2072, 0.478], ["O", 0.3875, 0.2489, 0.732], ["Mg", 0.7016, 0.6446, 0.7425], ["Mg", 0.574, 0.4179, 0.6831], ["B", 0.874, 0.8024, 0.8061], ["O", 0.6454, 0.2961, 0.8935], ["O", 0.1123, 0.7978, 0.6498], ["O", 0.314, 0.8273, 0.6801], ["O", 0.205, 0.3703, 0.725], ["O", 0.7324, 0.4056, 0.5729], ["Mg", 0.9514, 0.066, 0.7826], ["O", 0.8938, 0.2123, 0.6062], ["B", 0.9928, 0.4117, 0.8757], ["O", 0.4266, 0.73, 0.8674], ["B", 0.0852, 0.052, 0.7055], ["B", 0.8166, 0.0128, 0.9147], ["O", 0.5144, 0.2225, 0.5424], ["O", 0.566, 0.2134, 0.9667], ["O", 0.8703, 0.9017, 0.9024], ["B", 0.5662, 0.394, 0.886], ["O", 0.7317, 0.0966, 0.6376], ["O", 0.7674, 0.0769, 0.5565], ["Mg", 0.4792, 0.1855, 0.9117], ["Mg", 0.3751, 0.8767, 0.9139], ["B", 0.8422, 0.617, 0.6541], ["O", 0.3708, 0.4587, 0.7698], ["O", 0.292, 0.1987, 0.9192], ["Mg", 0.0905, 0.2251, 0.5159], ["B", 0.2237, 0.0972, 0.9225], ["O", 0.5795, 0.1265, 0.8347], ["O", 0.9107, 0.9963, 0.6072], ["Mg", 0.249, 0.6018, 0.7903], ["O", 0.751, 0.6821, 0.6761], ["Mg", 0.0208, 0.3492, 0.7508], ["B", 0.8353, 0.7905, 0.8834], ["O", 0.5041, 0.9702, 0.4895], ["O", 0.5293, 0.6606, 0.6721], ["B", 0.2007, 0.4083, 0.5856]]}, "definitions": "The barrier for holes is the channel's valence edge less the insulator's, and that for electrons is the insulator's conduction edge less the channel's. By our own rule, the glass's valence edge passes over one filled level for every 20 anions, which in oxides usually puts it 0.2 to 0.7 eV under the highest, and with nitrogen can put it further. Its conduction edge passes over up to as many empty levels that are spread over fewer than ten atoms.", "run_times": ["r²SCAN and HSE06 on the channel's crystal in our DFT code (8 atoms): 26 s on 16 vCPUs (Intel Xeon).", "melt, quench and vibrations of the glass with PET-MAD, 6 runs (132 atoms): 3,853 to 4,611 s each on 4 vCPUs (AMD EPYC).", "r²SCAN relaxation of the glass in our DFT code, 6 runs (132 atoms): 146 to 517 s each on 16 vCPUs (AMD EPYC, Intel Xeon).", "levels of the glass in our DFT code, once with HSE06 and twice with dielectric-dependent PBE0, 6 runs (132 atoms): 343 to 592 s each on 16 vCPUs (Intel Xeon).", "melt and quench of the insulator on the channel with PET-MAD, 10 runs (247 atoms): 493 to 1,513 s each on 16 vCPUs (AMD EPYC, Intel Xeon).", "r²SCAN relaxation of the stack in our DFT code, 10 runs (247 atoms): 98 to 249 s each on 16 vCPUs (AMD EPYC, Intel Xeon)."]}